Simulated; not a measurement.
{"formula": "Rb2Hg2SnTe4", "space_group": "C2/m", "property": "point defect", "of": {"defect": "Te vacancy", "site": ["Te", "4i", 0.4922, 0, 0.2533]}, "method": {"name": "HSE06 supercell at one k-point, with the atoms held where r²SCAN+rVV10 left them after a search in PBEsol, and corrected for its size", "program": "VASP 6.6.1, with our DFT code for the band gap and the permittivities, and pydefect 0.10.1 for the correction", "known_error": "Seven anion vacancies' levels were 0.5 eV from measured ones on average."}, "notes": ["Only the nearest neighbours are listed, so longer bonds may be left out."], "caution": "Some of these results are doubtful; see the notes after them.", "structure": {"cell": {"a": 17.044, "b": 4.646, "c": 8.559, "beta": 109.46}, "sites": [["Rb", "4i", 0.1297, 0, 0.5712], ["Hg", "4i", 0.334, 0, 0.0225], ["Sn", "2a", 0, 0, 0], ["Te", "4i", 0.2006, 0, 0.1894], ["Te", "4i", 0.4922, 0, 0.2533]], "relaxed_in": "r²SCAN+rVV10", "starting_structure": "a calculated one from the Alexandria database"}, "values": {"host_band_gap_eV": 0.75, "stable_charges": null, "transition_levels": [{"charges": "+2/0", "above_valence_band_eV": null, "below_conduction_band_eV": null}]}, "ground_state": {"method": "r²SCAN+rVV10", "program": "our DFT code", "energy_above_hull_meV_per_atom": 28, "magnetic_order": "none"}, "notes_on_the_results": {"notes": ["Charges from +2 to 0 were calculated, in a supercell of 54 atoms whose images lie 12.1 Å apart. There, at one mean-value k-point, away from Γ, VASP relaxed eight defect structures with PBEsol, and then, with r²SCAN+rVV10, the best at each charge that the defect held. A relaxation stops, often at its first step in the second functional, once it is predicted to gain under 4 meV more in the first or 8 meV in the second, and that gain is counted. One that runs out of steps may have up to 50 meV left. The size correction (after Kumagai and Oba) uses a static permittivity of 11 to 76 by axis. Of two sites it is on the one that is lowest at a charge of +2, by 0.53 eV in PBEsol. Its other charges were started only there, and on another site its levels may differ.", "VASP then ran HSE06 on two of the defect's structures and on the perfect cell, with the atoms held. Those are the states that were stable in r²SCAN or might become so, and the hybrid hasn't tested any other charge. The valence-band top is the perfect cell's highest level, moved by r²SCAN's step from its k-point to the true top, and the gap of 0.7 eV is HSE06's by our DFT code. These values leave out spin–orbit coupling, which hardly changes the ground state's gap.", "As the Fermi level rises through the gap, the defect's charge seems to go from +2 to 0. (+2/0) isn't settled: at a charge of +1, not every starting structure settled in the search for a distortion that traps its electron. Whatever that state's energy, the charges +2 and 0 cross 0.13 eV above the valence-band top and 0.62 eV below the conduction-band bottom. The charge of 0 may not be stable at all, since the state at a charge of +1 may lie lower. No negative state was found to be stable in the gap.", "Counting from the valence-band top, the study from r²SCAN+rVV10's energies, in the same gap, has no level in the gap.", "At a charge of +2, one Hg atom nearby moves 1.3 Å, and then has 4 Te at 2.82 to 3.03 Å and 2 Sn at 3.28 to 3.38 Å, while 2 other Hg atoms move 0.7 to 1.3 Å. At a charge of 0, one Hg atom nearby moves 1.1 Å towards the site, and then has 2 Sn at 3.20 Å, 3 Te at 3.55 to 3.67 Å and 2 Rb at 3.89 Å.", "No run was made at a negative charge, since the search stops where PBEsol shows no level of the defect's own for more electrons, so such a state isn't ruled out. Not every starting structure settled in the search for a distortion that traps an electron at a charge of +2, so a lower state at a charge of +1 may have been missed.", "The remaining notes are on the crystal's structure and ground state.", "In r²SCAN+rVV10, a gap as narrow as this crystal's is often half the real one, or less."]}, "run_times": {"this_property": ["Our DFT code, r²SCAN single point, 2 runs (9 atoms): 14 s (36 k-points) and 34 s (135 k-points) on 4 vCPUs (Intel Xeon).", "Our DFT code, r²SCAN single point with band energies, 2 runs (9 atoms, 80 k-points): 13 s (bands at 63 k-points) and 17 s (bands at 142 k-points) on 16 vCPUs (Intel Xeon).", "Our DFT code, r²SCAN single point with band energies, 2 runs (9 atoms, 80 k-points): 36 s (bands at 4 k-points) and 46 s (bands at 30 k-points) on 4 vCPUs (Intel Xeon).", "Our DFT code, HSE06 single point with band energies (9 atoms, 72 k-points, bands at 7 k-points): 3.4 min on 32 vCPUs (Intel Xeon).", "Our DFT code, r²SCAN DFPT Γ-point phonons, permittivity and Born charges with their ground state (9 atoms, 80 k-points, 640-point k-mesh for the density and further k-points of its own for the field's response): 5.3 min on 16 vCPUs (Intel Xeon).", "Our DFT code, r²SCAN DFPT Γ-point phonons with their ground state (9 atoms, 288 k-points): 3.2 min on 16 vCPUs (Intel Xeon).", "pydefect, finite-size charge corrections, 10 runs: 2 to 7 s each on 4 vCPUs, summing to 35 s.", "Its runs, timed or not, include those on the perfect crystal, and the semilocal search for the defect's structures."]}}